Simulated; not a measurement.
{"formula": "Hf2ZrInC", "space_group": "P4/mmm", "property": "relaxed structure and formation energy", "method": {"name": "r²SCAN", "program": "dft", "known_error": "On alloys and other crystals with few anions or none in our tests, it missed measured formation enthalpies by 0.05 eV per atom and volumes by 1.5% on average. Its competing phases and elements may have used any of our builds. Put on one zero, their energies agreed within 0.13 meV per atom in nine of ten, but about one magnetic run in fifty ended in another state."}, "notes": ["A learned potential took the relaxation's first steps, and DFT finished it. No distortion of lower symmetry was looked for, except any that an order of spins or orbitals brings, so the crystal may be unstable against one.", "The values with spin–orbit coupling rest on a further run, with no atom moved. All the others leave it out.", "The hull is built from a list of measured and predicted phases of these elements, in the same method. Most of those were relaxed by a learned potential and then loosely by DFT, which in a few left the potential's cell as it was.", "In our tests the cohesive energies of 22 transition metals missed by 0.4 eV per atom on average, and a compound carries its elements' errors in proportion.", "The states at the Fermi level are averaged over about 0.1 eV.", "Our list of phases has no other structure of this formula, so none was compared."], "structure": {"cell": {"a": 4.493, "c": 4.583}, "sites": [["Hf", "2e", 0, 0.5, 0.5], ["Zr", "1a", 0, 0, 0], ["In", "1c", 0.5, 0.5, 0], ["C", "1b", 0, 0, 0.5]], "relaxed_in": "r²SCAN", "before_relaxation": {"source": "a calculated one from the Alexandria database", "space_group": "P4/mmm", "cell": {"a": 4.509, "c": 4.607}, "sites": [["Hf", "2e", 0, 0.5, 0.5], ["Zr", "1a", 0, 0, 0], ["In", "1c", 0.5, 0.5, 0], ["C", "1b", 0, 0, 0.5]]}}, "values": {"formation_energy_eV_per_atom": -0.578, "energy_above_hull_meV_per_atom": 94, "cohesive_energy_eV_per_atom": 6.26, "band_gap_eV": 0.0, "states_at_fermi_level_per_eV_per_atom": 0.46, "unenhanced_sommerfeld_coefficient_mJ_per_K2_per_mol_of_atoms": 1.09, "density_g_per_cm3": 10.32, "volume_Å3_per_atom": 18.5, "magnetic_order": "none", "formation_energy_with_spin_orbit_eV_per_atom": -0.581, "band_gap_with_spin_orbit_eV": 0.0, "states_at_fermi_level_with_spin_orbit_per_eV_per_atom": 0.48, "dimensions_of_bonding": 3, "is_polar": false, "nearest_neighbours_Å": {"Hf–C": 2.25, "Zr–C": 2.29, "Zr–In": 3.18}, "neighbours": {"Hf": "2 C at 2.25 Å (180° apart), 4 Hf at 3.18 Å, 4 Zr at 3.21 Å and 4 In at 3.21 Å", "Zr": "2 C at 2.29 Å (180° apart), 4 In at 3.18 Å and 8 Hf at 3.21 Å", "In": "4 Zr at 3.18 Å and 8 Hf at 3.21 Å [cuboctahedron]", "C": "4 Hf at 2.25 Å and 2 Zr at 2.29 Å [CHf₄Zr₂ octahedron]"}, "lowest_mixture_of_other_formulas": [{"formula": "Hf5In2C3", "space_group": "R-3m", "share_of_atoms": 0.667, "formation_energy_eV_per_atom": -0.889, "structure_is_by_analogy": true}, {"formula": "Zr3In", "space_group": "Pm-3m", "share_of_atoms": 0.267, "formation_energy_eV_per_atom": -0.298, "structure_is_from": "the Materials Project"}, {"formula": "Hf", "share_of_atoms": 0.067}], "energy_above_that_mixture_meV_per_atom": 94}, "notes_on_the_results": {"notes": ["The formation energy is relative to hcp Hf, ω-Zr (lower in r²SCAN than its usual form), tetragonal In and graphite.", "No lower state came from starting with parallel or opposed spins."]}, "run_times": {"relaxation_and_ground_state": ["The learned potential PET-MAD, first guess at the structure, which DFT may not use (5 atoms): 13 s on 4 vCPUs (AMD EPYC).", "r²SCAN single point, 14 runs: from 6 s (5 atoms, 392 k-points, light settings) to 39 s (10 atoms, 192 k-points, spin-polarised, light settings) on 4 vCPUs (Intel Xeon), summing to 4.5 min.", "r²SCAN relaxation (5 atoms, 392 k-points, 5 steps): 13 s on 4 vCPUs (Intel Xeon).", "r²SCAN single point with band energies (5 atoms, 432 k-points, bands at 228 k-points): 38 s on 4 vCPUs (Intel Xeon).", "r²SCAN single point with density of states (5 atoms, 250 k-points, 2,000-point k-mesh for the density of states): 15 s on 4 vCPUs (Intel Xeon).", "r²SCAN+SOC single point with density of states (5 atoms, 250 k-points, 2,000-point k-mesh for the density of states): 20 s on 16 vCPUs (Intel Xeon).", "Together these used 29 vCPU-minutes."]}}